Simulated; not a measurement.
{"fragment": "NiCp2", "formula": "NiC10H10", "covered_by": "(Cp)*, 3 in the cell, or 1.9 a nm²", "abbreviations": {"Cp": "cyclopentadienyl, C5H5"}, "face": "NiSi(111)", "about": "Part of a network of reactions for the thermal atomic layer deposition of NiSi on itself. The slab was cut from the crystal at rev-vdW-DF2's lattice (a = 5.156, b = 3.364, c = 5.600 Å), and is 8.2 Å thick, with its lowest 57% of atoms held and Ni and Si outermost. In rev-vdW-DF2 it had the lowest surface energy, by only 1 to 3%, of 39 endings of 9 low-index faces that aren't polar, each in its smallest cell, at chemical potentials midway between those of the film's equilibria with its two neighbouring solids. In rev-vdW-DF2's tests of this slab with Cl, CO and an adatom, a finer k-mesh than the energies' moved an energy of adsorption by up to 0.01 eV (0.8%), a wider cell (where the site was the same) by 0.009 eV (0.7%), and more held layers by 0.03 eV (2.3%), where the percentages are of those energies' mean size.", "method": "Plane-wave PAW DFT in our DFT code. rev-vdW-DF2 made the structures and vibrations, from starts that learned potentials proposed, and r²SCAN+rVV10, optB88-vdW and RPBE are single points on those structures. optB88-vdW is close kin to rev-vdW-DF2, so their agreement shows little. RPBE has no dispersion, so it binds large fragments too weakly, to the slab and to each other. A star marks what is adsorbed. Energies are electronic, with no zero-point energy unless they say so. PET-MAD ran with D3 dispersion. The slab is Ni56Si64, with its lowest 68 atoms held, in a cell of 1.54 nm² by 27.5 Å, with a dipole correction. Its k-mesh is 2×2 shifted for structures and 3×3 shifted for energies, which are extrapolated from a Gaussian smearing of 0.2 eV. Each energy had a search for lower electronic states. rev-vdW-DF2's also tested for a magnet, and the other methods have spin only where it found one. In a bond or a structure the slab's atoms are marked (s) and the layer's (l), and z is from the slab's highest atom under the layer alone. Atoms count as bonded within 1.22 times the sum of their covalent radii plus 0.1 Å, and hollows of different stacking aren't told apart. Wavenumbers are with the slab held still, so by the reduced mass the stretch of a bond to one of its atoms is too low, by up to about half where that atom is much the lighter. The layer is held still too, so the stretch of a heavy atom's bond to one of its light atoms can be several times too low. The layer's copies are spectators, and whatever the equation names is added to them. Every structure has that same count, which stay whole on the slab but are arranged anew, and its energy is taken against the layer alone, as its own search arranged it, which needn't be the lowest way. What is added can squeeze the spectators into the rest of a small cell, which can cost more than on a wide face at this coverage. Only a metal atom that is added, bare or in a complex, may bond to spectators, and not if one of its ligands is their like. Any other bond to one counts as another species, and so as another step. Whether such a layer would form, or last at a process's temperature, isn't tested here.", "the_layer_alone_in_rev-vdW-DF2": {"copies_by_their_bonds": {"C to 1 Si (×3)": 3}}, "known_errors": ["Against 9 binding energies of H, O and small molecules on Ru, Rh and Ir, derived from measurements, the mean absolute error was 0.33 eV (29% of the mean size) in rev-vdW-DF2, 0.49 (43%) in r²SCAN+rVV10, 0.33 (29%) in optB88-vdW and 0.29 (25%) in RPBE. In rev-vdW-DF2, all of them were too strong. RPBE's error is mostly that of NH₃ and two alkanes, which it binds too weakly or not at all. In rev-vdW-DF2, 7 differences between them of over 0.2 eV (0.61 on average) were 25% off, and 100% had the right sign. So rev-vdW-DF2 missed our pass mark (0.2 eV and 25%, with differences under 50% off and 85% right in sign). Trends between faces are barely tested. No measured case had a halogen, a precursor or a large ligand, or was on Mo or a compound.", "In all 26 whole reactions that were checked against tabulated enthalpies (of metal halides, carbonyls and RuO₄), all four methods put the way from the gaseous precursor to the film too far uphill, by a mean 1.6 to 1.9 eV a molecule (47% to 57% of the mean size). Their spread doesn't show this error, and how it's shared among the steps is unknown.", "That check is of clean faces. Among spectators only two values were checked, water's binding among O on Ru and CO's barrier to burning among O on Rh (with 0.44 of a layer, against the measured 0.5), and the mean absolute error was 0.18 eV (20% of the mean size) in rev-vdW-DF2, 0.33 (37%) in r²SCAN+rVV10, 0.18 (21%) in optB88-vdW and 0.27 (30%) in RPBE. These are too few for a pass.", "A lower arrangement may exist. A fragment that is no step's reactant has seldom had such a start.", "Of 161 random states and tops on covered faces, a search twice as long from another seed found one lower by over 0.1 eV for 29 (18%), by 1.12 eV at most, and only a higher one for 25. It found one for 1 of the 2 that had none.", "In 14 random cases with no spin in the narrower cells, VASP's r²SCAN+rVV10 gave the saddles' heights over their two ends within 0.008 eV of this program's on average (1.0% of their mean size), and 0.04 eV at worst."], "search": "The learned potential PET-MAD relaxed 56 starts, and then 32 changes to the lowest. The starts brought the free molecule down onto the layer or into a hole in it, or took its poses from the clean face, so a lower form may lie behind a barrier. Another learned potential relaxed the lowest again. DFT relaxed 4 of the proposed structures.", "reaction": "NiCp2(g) → NiCp2*", "its_energy_eV": {"covered": {"rev-vdW-DF2": -1.48, "r²SCAN+rVV10": -1.29, "optB88-vdW": -1.65, "RPBE": -0.13, "range": "1.52 eV, 134% of their mean size (0.36 eV without RPBE)", "signs": "agree"}, "clean": {"rev-vdW-DF2": -1.91, "r²SCAN+rVV10": -1.77, "optB88-vdW": -1.91, "RPBE": -0.67}}, "rise_from_the_clean_face_eV": {"rev-vdW-DF2": 0.42, "r²SCAN+rVV10": 0.48, "optB88-vdW": 0.25, "RPBE": 0.54, "range": "0.29 eV, 69% of their mean size (0.23 eV without RPBE)", "signs": "agree"}, "in_rev-vdW-DF2": {"bonded": "C to 1 Si (×2)", "bonded_on_the_clean_face": "C to 1 Si (×2)", "bonds_to_the_slab_Å": {"C16–Si(s)": [1.98], "C18–Si(s)": [1.97]}, "own_bonds_Å": {"Ni1–C2": 2.14, "Ni1–C4": 2.09, "C2–C4": 1.44, "Ni1–C6": 2.1, "C4–C6": 1.43, "Ni1–C8": 2.08, "C6–C8": 1.43, "Ni1–C10": 2.13, "C2–C10": 1.42, "C8–C10": 1.44, "Ni1–C12": 1.92, "Ni1–C14": 2.02, "C12–C14": 1.44, "C14–C16": 1.5, "C16–C18": 1.55, "Ni1–C20": 2.02, "C12–C20": 1.44, "C18–C20": 1.5}, "bader_charge_e": -1.07, "bader_charges_e": {"Ni1": 0.56, "C2": -0.1, "C4": -0.12, "C6": -0.11, "C8": -0.12, "C10": -0.1, "C12": -0.12, "C14": -0.11, "C16": -0.52, "C18": -0.55, "C20": -0.11}, "work_function_eV": {"the_layer_alone": 3.72, "with_it": 3.9}, "to_the_nearest_spectators_Å": ["H17–H(l) 2.16", "H19–H(l) 2.40", "H15–H(l) 2.84"], "structure_Å": "Ni1 0.00 0.00 4.18; C2 0.55 0.64 6.15; H3 1.56 0.87 6.49; C4 -0.35 1.56 5.52; H5 -0.15 2.61 5.32; C6 -1.58 0.88 5.25; H7 -2.47 1.32 4.80; C8 -1.40 -0.48 5.64; H9 -2.14 -1.27 5.54; C10 -0.09 -0.62 6.22; H11 0.32 -1.54 6.62; C12 1.15 -0.64 2.78; H13 2.11 -1.07 3.06; C14 0.84 0.73 2.50; H15 1.58 1.54 2.57; C16 -0.39 0.84 1.66; H17 -1.10 1.59 2.04; C18 -0.99 -0.59 1.68; H19 -2.06 -0.59 1.94; C20 -0.11 -1.32 2.66; H21 -0.24 -2.38 2.85; Si(s) -0.22 1.47 -0.21; Si(s) -0.83 -1.38 -0.12; H(l) -1.53 3.56 2.82; H(l) -3.41 -2.52 2.43; H(l) 4.13 2.65 2.01"}, "run_times": ["a search for a fragment's layers with the learned potential PET-MAD (200 atoms): 3,803 s on 16 vCPUs (AMD EPYC).", "anneals by molecular dynamics, and relaxations with a learned potential, and not DFT (150 atoms): 98 s on one shared H100.", "relaxations with a learned potential, and not DFT, 2 runs (150 to 171 atoms): 2 s each on one shared H100.", "rev-vdW-DF2 relaxation of a slab in our DFT code, 8 runs (150 to 171 atoms): 101 to 4,252 s each on 16 vCPUs (AMD EPYC, Intel Xeon).", "rev-vdW-DF2 single point on a slab in our DFT code, with a search for lower electronic states, 3 runs (150 to 171 atoms): 179 to 1,715 s each on 16 vCPUs (AMD EPYC, Intel Xeon).", "a search for a fragment's poses with the learned potential PET-MAD (141 atoms): 1,757 s on 16 vCPUs (AMD EPYC).", "a search for a fragment's poses among spectators with the learned potential PET-MAD (171 atoms): 498 s on 16 vCPUs (Intel Xeon).", "r²SCAN+rVV10 single point on a slab in our DFT code, with a search for lower electronic states, 2 runs (150 to 171 atoms): 307 to 762 s each on 16 vCPUs (AMD EPYC, Intel Xeon).", "optB88-vdW single point on a slab in our DFT code, with a search for lower electronic states, 2 runs (150 to 171 atoms): 88 to 138 s each on 16 vCPUs (AMD EPYC).", "RPBE single point on a slab in our DFT code, with a search for lower electronic states, 2 runs (150 to 171 atoms): 64 to 229 s each on 16 vCPUs (AMD EPYC, Intel Xeon).", "rev-vdW-DF2 force constants of an adsorbate by finite differences in our DFT code, 4 runs (171 atoms): 1,316 to 1,823 s each on 16 vCPUs (AMD EPYC, Intel Xeon)."]}